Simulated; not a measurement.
{"formula": "Mg4Te3S", "space_group": "Pmm2", "property": "effective masses", "method": {"name": "r²SCAN+rVV10 without spin–orbit coupling or phonons, as the bare bands' conductivity masses, averaged over each edge's carriers at 300 K", "program": "The DFT code and BoltzTraP2 26.3.1", "known_error": "In our tests against HSE06 with spin–orbit coupling, r²SCAN's mean masses were 8% off for the electrons of 12 semiconductors and 13% off for the holes of nine, which were mostly too light."}, "notes": ["A carrier's mass is the harmonic mean over directions.", "The distance to the next band is the least at one k-point, among the states within 0.1 eV of the edge.", "Spin–orbit coupling on its heavy atoms can change the masses markedly.", "Coordinates of k are in the reciprocal axes of the conventional cell.", "The remaining notes are on the crystal's structure and ground state.", "The gap in r²SCAN+rVV10 is typically 20 to 30% too narrow, by our tests."], "caution": "The crystal's structure or ground state is in some doubt; see the notes after the results.", "structure": {"cell": {"a": 4.413, "b": 8.891, "c": 6.171}, "sites": [["Mg", "1a", 0, 0, 0], ["Mg", "1b", 0, 0.5, 0.0623], ["Mg", "2h", 0.5, 0.2737, 0.4969], ["Te", "1c", 0.5, 0, 0.2703], ["Te", "2g", 0, 0.2645, 0.7666], ["S", "1d", 0.5, 0.5, 0.2635]], "relaxed_in": "r²SCAN+rVV10", "starting_structure": "a calculated one from the Materials Project"}, "values": {"electron_mass_mₑ": 0.29, "electron_masses_by_direction_mₑ": {"along c": 0.28, "along b": 0.29, "along a": 0.31}, "electron_density_of_states_mass_mₑ": 0.28, "effective_density_of_conduction_states_at_300_K_per_cm3": 3.8e+18, "conduction_bottom_at": "Γ", "distance_to_the_next_conduction_band_eV": 0.89, "hole_mass_mₑ": 0.66, "hole_masses_by_direction_mₑ": {"along a": 0.28, "along c": 1.5, "along b": 4.1}, "hole_density_of_states_mass_mₑ": 1.1, "effective_density_of_valence_states_at_300_K_per_cm3": 2.9e+19, "valence_top_at": "zone-boundary point k = (0, 0.5, 0)", "distance_to_the_next_valence_band_eV": 0.24}, "ground_state": {"method": "r²SCAN+rVV10", "program": "dft", "energy_above_hull_meV_per_atom": 44, "magnetic_order": "none"}, "notes_on_the_results": {"notes": ["The remaining notes are on the crystal's structure and ground state.", "Another structure of this formula, one from Alexandria in space group Pmn2_1, lies 15 meV per atom below the crystal."]}, "run_times": {"this_property": ["r²SCAN+rVV10 single point with band energies (8 atoms, 36 k-points, bands at 48 k-points): 19 s on 4 vCPUs (AMD EPYC).", "r²SCAN+rVV10 single point with band energies, 5 runs (8 atoms, 36 k-points): from 7 s (bands at 196 k-points) to 13 s (bands at 320 k-points) on 16 vCPUs (AMD EPYC), summing to 48 s.", "BoltzTraP2, band interpolation and Boltzmann transport (8 atoms, 5 bands, 655 irreducible k-points): 18 s on 4 vCPUs (AMD EPYC).", "Together these used 15 vCPU-minutes."]}}